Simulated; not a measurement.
{"step": "CH3CH(CH3)OH* → CH3CH(CH2)OH* + H*", "covered_by": "cod*, 2 in the cell, or 1.3 a nm²", "abbreviations": {"cod": "1,5-cyclooctadiene, C8H12"}, "face": "Ru(0001)", "about": "Part of a network of reactions for the thermal atomic layer deposition of Ru on itself. The slab was cut from the crystal at rev-vdW-DF2's lattice (a = 2.711, c = 4.276 Å), and is 6.4 Å thick, with its lowest 50% of atoms held. In rev-vdW-DF2's tests of this slab with Cl, CO and an adatom, a finer k-mesh than the energies' moved an energy of adsorption by up to 0.01 eV (0.5%), a wider cell (where the site was the same) by 0.01 eV (0.6%), and more held layers by 0.07 eV (3.3%), where the percentages are of those energies' mean size.", "method": "Plane-wave PAW DFT in our DFT code. rev-vdW-DF2 made the structures and vibrations, from starts that learned potentials proposed, and r²SCAN+rVV10, optB88-vdW and RPBE are single points on those structures. optB88-vdW is close kin to rev-vdW-DF2, so their agreement shows little. RPBE has no dispersion, so it binds large fragments too weakly, to the slab and to each other. A star marks what is adsorbed. Energies are electronic, with no zero-point energy unless they say so. PET-MAD ran with D3 dispersion. The slab is Ru100, with its lowest 50 atoms held, in a cell of 1.59 nm² by 25 Å, with a dipole correction. Its k-mesh is 2×2 shifted for structures and 3×3 shifted for energies, which are extrapolated from a Gaussian smearing of 0.2 eV. Each energy had a search for lower electronic states. rev-vdW-DF2's also tested for a magnet, and the other methods have spin only where it found one. In a bond or a structure the slab's atoms are marked (s) and the layer's (l), and z is from the slab's highest atom under the layer alone. Atoms count as bonded within 1.22 times the sum of their covalent radii plus 0.1 Å, and hollows of different stacking aren't told apart. Wavenumbers are with the slab held still, so by the reduced mass the stretch of a bond to one of its atoms is too low, by up to about half where that atom is much the lighter. The layer is held still too, so the stretch of a heavy atom's bond to one of its light atoms can be several times too low. The layer's copies are spectators, and whatever the equation names is added to them. Every structure has that same count, which stay whole on the slab but are arranged anew, and its energy is taken against the layer alone, as its own search arranged it, which needn't be the lowest way. What is added can squeeze the spectators into the rest of a small cell, which can cost more than on a wide face at this coverage. Only a metal atom that is added, bare or in a complex, may bond to spectators, and not if one of its ligands is their like. Any other bond to one counts as another species, and so as another step. Whether such a layer would form, or last at a process's temperature, isn't tested here. Each reactant and product is at its lowest found, in a cell of its own with the whole layer.", "the_layer_alone_in_rev-vdW-DF2": {"copies_by_their_bonds": {"C to 2 Ru (×4); H to 1 Ru (×4)": 1, "C to 1 Ru (×4); H to 1 Ru (×2)": 1}}, "search": "The learned potential PET-MAD began 18 scans and 40 guesses with the bonds half made, tried tops in 112 further arrangements of the spectators, and refined the lowest. DFT tried 3 of its lowest paths, and a lower one may exist. Moves between sites, of the spectators too, are taken to be faster than the step.", "known_errors": ["Against 15 barriers of small molecules on Ru, Rh, Ir and NiAl, derived from measurements (three are those of functionals that match molecular beams, one of them RPBE), the mean absolute error was 0.41 eV (46% of the mean size) in rev-vdW-DF2, 0.50 (55%) in r²SCAN+rVV10, 0.35 (39%) in optB88-vdW and 0.16 (18%) in RPBE. On average rev-vdW-DF2 put the 7 from the gas 0.56 eV (77%) too low, the 5 splittings on the surface 0.29 eV (31%) too low and the 3 recombinations 0.28 eV (22%) too high. In rev-vdW-DF2, 29 differences between them of over 0.2 eV (0.87 on average) were 58% off, and 86% had the right sign. So rev-vdW-DF2 missed our pass mark (0.2 eV and 25%, with differences under 50% off and 85% right in sign). RPBE met it. Trends between faces are barely tested. No measured case had a halogen, a precursor or a large ligand, or was on Mo or a silicide.", "That check is of clean faces. Among spectators only two values were checked, water's binding among O on Ru and CO's barrier to burning among O on Rh (with 0.44 of a layer, against the measured 0.5), and the mean absolute error was 0.18 eV (20% of the mean size) in rev-vdW-DF2, 0.33 (37%) in r²SCAN+rVV10, 0.18 (21%) in optB88-vdW and 0.27 (30%) in RPBE. These are too few for a pass.", "A lower arrangement may exist. A fragment that is no step's reactant has seldom had such a start.", "Of 161 random states and tops on covered faces, a search twice as long from another seed found one lower by over 0.1 eV for 29 (18%), by 1.12 eV at most, and only a higher one for 25. It found one for 1 of the 2 that had none.", "In 14 random cases with no spin in the narrower cells, VASP's r²SCAN+rVV10 gave the saddles' heights over their two ends within 0.008 eV of this program's on average (1.0% of their mean size), and 0.04 eV at worst."], "outcome": "The top is a saddle that was converged on DFT's forces, with a negative curvature along its mode. DFT relaxations from its two sides gave the structures before and after it. Those could stop at 0.05 eV/Å, so either may be a shelf and no true minimum.", "top_above_the_reactants_eV": {"covered": {"rev-vdW-DF2": 0.76, "r²SCAN+rVV10": 0.72, "optB88-vdW": 0.85, "RPBE": 1.13, "range": "0.41 eV, 47% of their mean size (0.13 eV without RPBE)"}, "clean": {"rev-vdW-DF2": 0.6, "r²SCAN+rVV10": 0.57, "optB88-vdW": 0.71, "RPBE": 0.86}}, "top_above_the_free_molecule_eV": {"covered": {"rev-vdW-DF2": -0.03, "r²SCAN+rVV10": -0.2, "optB88-vdW": 0.04, "RPBE": 1.32, "range": "1.52 eV, 382% of their mean size (0.24 eV without RPBE)", "signs": "differ"}, "clean": {"rev-vdW-DF2": -0.31, "r²SCAN+rVV10": -0.54, "optB88-vdW": -0.25, "RPBE": 0.84}}, "rise_of_the_top_from_the_clean_face_eV": {"rev-vdW-DF2": 0.29, "r²SCAN+rVV10": 0.33, "optB88-vdW": 0.3, "RPBE": 0.48, "range": "0.19 eV, 54% of their mean size (0.04 eV without RPBE)", "signs": "agree"}, "rates": {"about": "By transition-state theory, at kT/h over the highest in free energy of the top and the two sides, with no tunnelling, diffusion or count of equivalent paths. Where two fragments meet, a constant is per site, and is to be multiplied by both coverages. The adsorbate's atoms vibrate harmonically on a rigid slab, with imaginary modes and those under 50 cm⁻¹ raised to that, which understates the entropy of what is loosely bound. They leave out the layer's own vibrations and the entropy of its arrangements. The products apart have no energy here, so no rise to them is counted.", "°C": [200, 300, 400], "forward": {"rev-vdW-DF2_zero_point_change_to_the_top_eV": -0.17, "rev-vdW-DF2_prefactor_over_the_top_at_300_°C_per_s": "9.8e+11", "log10_rate_constant_per_s": {"rev-vdW-DF2": [5.7, 6.8, 7.6], "r²SCAN+rVV10": [6.1, 7.1, 7.9], "optB88-vdW": [4.7, 6.0, 6.9], "RPBE": [1.7, 3.5, 4.8], "range": [4.4, 3.6, 3.1], "range_without_RPBE": [1.4, 1.1, 1.0]}}, "from_the_gas": {"about": "Of an ideal gas that is trapped at every collision, and then either leaves or takes this step, on 15 sites a nm². It assumes a free way to where the path begins, which may be a ready hole in the layer, so the real chance may be orders of magnitude lower.", "collisions_per_site_and_s_at_10_Pa": [10000.0, 9500.0, 8700.0], "log10_chance_per_collision_if_the_way_in_is_free": {"rev-vdW-DF2": [-3.1, -3.3, -3.4], "r²SCAN+rVV10": [-1.2, -1.7, -2.0], "optB88-vdW": [-3.8, -3.9, -3.9], "RPBE": [-17.5, -15.1, -13.5], "range": [16.3, 13.4, 11.5], "range_without_RPBE": [2.6, 2.2, 1.9]}}}, "in_rev-vdW-DF2": {"apart": {"CH3CH(CH3)OH*": "O to 1 Ru", "H*": "H to 3 Ru"}, "along_the_path": {"before": {"eV_against_the_top_on_the_structures_mesh": -0.59, "parting_C7–H9_Å": 1.1, "bonded": "O to 1 Ru"}, "top": {"eV_against_the_top_on_the_structures_mesh": 0.0, "parting_C7–H9_Å": 1.53, "bonded": "C to 1 Ru; H to 1 Ru; O to 1 Ru"}, "after": {"eV_against_the_top_on_the_structures_mesh": -0.77, "parting_C7–H9_Å": 2.9, "bonded": "C to 2 Ru; H to 1 Ru; H to 3 Ru; O to 1 Ru"}}, "at_the_top": {"bonds_to_the_slab_Å": {"C7–Ru(s)": [2.3], "H9–Ru(s)": [1.69], "O11–Ru(s)": [2.34]}, "own_bonds_Å": {"C1–C5": 1.52, "C5–C7": 1.52, "C5–O11": 1.47}, "bader_charge_e": -0.2, "bader_charges_e": {"C1": 0.01, "C5": 0.45, "C7": -0.17, "O11": -1.05}, "work_function_eV": {"the_layer_alone": 3.68, "with_it": 3.36}, "wavenumbers_cm-1": "999i 76 93 107 121 191 233 316 355 364 404 535 591 732 786 893 952 986 1056 1123 1124 1212 1276 1331 1355 1381 1403 1427 1758 2838 2872 2910 2959 2979 3019 3372", "to_the_nearest_spectators_Å": ["H3–H(l) 2.33", "H2–H(l) 2.52"], "structure_Å": "C1 0.00 0.00 2.90; H2 0.44 0.38 1.96; H3 -0.28 0.86 3.52; H4 0.77 -0.58 3.43; C5 -1.20 -0.88 2.61; H6 -1.70 -1.13 3.56; C7 -0.87 -2.17 1.89; H8 -1.75 -2.83 1.83; H9 0.25 -1.80 0.91; H10 -0.11 -2.73 2.47; O11 -2.16 -0.05 1.87; H12 -3.02 -0.55 1.79; Ru(s) -0.73 -2.19 -0.41; Ru(s) -2.08 0.16 -0.46; H(l) -2.04 2.29 3.00; H(l) 1.96 2.31 1.37"}}, "notes": ["Some of the clean face's values are from a cell of another width.", "In RPBE the reactant lies above the free molecule at this structure, so barriers and rates from that state mean little there."], "doubts": ["The barrier to getting through the layer from the gas has no estimate here, and may be what limits this step."], "run_times": ["a search for a fragment's layers with the learned potential PET-MAD (260 atoms): 7,534 s on 16 vCPUs (AMD EPYC).", "anneals by molecular dynamics, and relaxations with a learned potential, and not DFT (140 atoms): 61 s on one shared H100.", "relaxations with a learned potential, and not DFT (140 atoms): 1 s on one shared H100.", "rev-vdW-DF2 relaxation of a slab in our DFT code, 5 runs (140 atoms): 224 to 610 s each on 16 vCPUs (AMD EPYC, Intel Xeon).", "rev-vdW-DF2 single point on a slab in our DFT code, with a search for lower electronic states, 3 runs (140 to 152 atoms): 154 to 1,553 s each on 16 vCPUs (AMD EPYC, Intel Xeon).", "a search for a fragment's poses with the learned potential PET-MAD (112 atoms): 652 s on 16 vCPUs (Intel Xeon).", "a search for a step's saddles with the learned potential PET-MAD, 2 runs (112 to 152 atoms): 778 to 2,234 s each on 16 vCPUs (AMD EPYC).", "a search for a fragment's poses among spectators with the learned potential PET-MAD (152 atoms): 746 s on 16 vCPUs (AMD EPYC).", "rev-vdW-DF2 search for a saddle and its ends in our DFT code, with the learned potential PET-MAD choosing the steps (152 atoms): 2,230 s on 16 vCPUs (AMD EPYC).", "r²SCAN+rVV10 single point on a slab in our DFT code, with a search for lower electronic states, 2 runs (140 to 152 atoms): 619 to 1,455 s each on 16 vCPUs (AMD EPYC, Intel Xeon).", "optB88-vdW single point on a slab in our DFT code, with a search for lower electronic states, 2 runs (140 to 152 atoms): 165 to 377 s each on 16 vCPUs (AMD EPYC, Intel Xeon).", "RPBE single point on a slab in our DFT code, with a search for lower electronic states, 2 runs (140 to 152 atoms): 106 to 316 s each on 16 vCPUs (AMD EPYC, Intel Xeon).", "rev-vdW-DF2 force constants of an adsorbate by finite differences in our DFT code, 2 runs (152 atoms): 1,563 to 1,881 s each on 16 vCPUs (Intel Xeon)."]}